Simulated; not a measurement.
{"formula": "Ag6Se2S", "space_group": "P4_2/mnm", "property": "effective masses", "method": {"name": "r²SCAN without spin–orbit coupling or phonons, as the bare bands' conductivity masses, averaged over each edge's carriers at 300 K", "program": "The DFT code and BoltzTraP2 26.3.1"}, "notes": ["A carrier's mass is the harmonic mean over directions.", "The distance to the next band is the least at one k-point, among the states within 0.1 eV of the edge.", "Spin–orbit coupling splits a degenerate valence top, and can make the holes' density-of-states mass lighter.", "The remaining notes are on the crystal's structure and ground state.", "r²SCAN puts Cu's and Ag's filled d levels too high, so such a compound's gap is typically 0.6 to 1.1 eV too narrow, and can close."], "caution": "Some of these results are doubtful; see the notes after them.", "structure": {"cell": {"a": 5.789, "c": 12.507}, "sites": [["Ag", "4f", 0.3261, 0.3261, 0], ["Ag", "8j", 0.2684, 0.2684, 0.3795], ["Se", "4e", 0, 0, 0.2903], ["S", "2a", 0, 0, 0]], "relaxed_in": "r²SCAN", "starting_structure": "a calculated one from the Alexandria database"}, "values": {"electron_mass_mₑ": 0.2, "electron_masses_by_direction_mₑ": {"in the ab plane": 0.3, "along c": 0.12}, "electron_density_of_states_mass_mₑ": 0.21, "effective_density_of_conduction_states_at_300_K_per_cm3": 2.4e+18, "conduction_bottom_at": "Γ", "distance_to_the_next_conduction_band_eV": 0.53, "hole_mass_mₑ": 0.52, "hole_masses_by_direction_mₑ": {"in the ab plane": 0.6, "along c": 0.4}, "hole_density_of_states_mass_mₑ": 1.4, "effective_density_of_valence_states_at_300_K_per_cm3": 4.1e+19, "valence_top_at": "A", "distance_to_the_next_valence_band_eV": 0.0}, "ground_state": {"method": "r²SCAN", "program": "dft", "energy_above_hull_meV_per_atom": 92, "magnetic_order": "none"}, "notes_on_the_results": {"notes": ["Two bands meet at the valence top, to within 5 meV.", "The gap of these bands, 0.42 eV, is well under HSE06's with spin–orbit coupling, 0.90, so a light band's mass is probably too light.", "The remaining notes are on the crystal's structure and ground state.", "Another structure of this formula, one from Alexandria in space group C2/c, lies 42 meV per atom below the crystal."], "on_the_method": {"known_error": "These bands' gap is far from HSE06's, which our tests don't cover, and a light band's mass can then be off by a factor of two or more."}}, "run_times": {"this_property": ["r²SCAN single point with band energies, 6 runs (18 atoms, 64 k-points): from 14 s (bands at 24 k-points) to 1.9 min (bands at 320 k-points) on 16 vCPUs (Intel Xeon), summing to 4.9 min.", "BoltzTraP2, band interpolation and Boltzmann transport (18 atoms, 7 bands, 613 irreducible k-points): 9 s on 4 vCPUs (AMD EPYC).", "Together these used 79 vCPU-minutes."]}}